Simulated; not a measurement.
{"formula": "Ti4Ru3Cu", "space_group": "Pmmm", "property": "orbital make-up of the electronic states", "method": {"name": "r²SCAN, with Löwdin's projections of the states", "program": "our DFT code", "known_error": "In our tests on 61 crystals, our DFT code and VASP agreed within 0.05 eV on a centre and 1 point on a share nine times in ten, but another choice of orbitals often changes a share by 10 to 60% of itself, and typically moves a centre by 0.1 eV, or by 0.3 for an early metal's d and 0.7 for a metal's p."}, "notes": ["Our DFT code projects the states on free atoms' orbitals, made orthogonal by Löwdin's method, and our own script averages over energy, so counts and shares are approximate.", "A shell's centre is the mean energy of the middle 80% of its filled states, over all its element's atoms, and its marks are the means around their 10% and 90% points. Its count includes its share of the bonds, so a formally empty shell has one too.", "Energies are from the Fermi level, and states are counted down to −12 eV, or −17 for Ti 3d. A shell may have gaps between its marks, so its centre is a mean and needn't be a level. Weight in a distant band can pull a mark far out, and the centre too.", "Densities of states are of both spins, and are converged to about 5%, except beside narrow peaks and in dips. Those at the Fermi level are averaged over about 0.1 eV, so beside a steep edge they take in its tail.", "The rest of the states lies in shells that aren't named, such as most elements' outer s, or in no orbital, as between the atoms. Most metals' empty p shells aren't projected on, so their neighbours' counts and shares take in part of that weight."], "values": {"filled_shells": {"Ti 3d": {"electrons_per_atom": 2.8, "centre_eV": -2.41, "lower_mark_eV": -4.4, "upper_mark_eV": -0.3}, "Ru 4d": {"electrons_per_atom": 7.4, "centre_eV": -2.96, "lower_mark_eV": -4.5, "upper_mark_eV": -1.5}, "Cu 3d": {"electrons_per_atom": 9.6, "centre_eV": -3.48, "lower_mark_eV": -4.2, "upper_mark_eV": -2.3}}, "states_at_the_fermi_level_per_eV_per_atom": 0.62, "mean_states_per_eV_per_atom_in_ranges_from_the_fermi_level": {"−1.5 to 0 eV": 0.6, "−0.3 to 0 eV": 0.74, "0 to 0.3 eV": 0.47, "0 to 1.5 eV": 1.15}, "shares_at_the_fermi_level_percent": {"Ti 3d": 62, "Ru 4d": 11, "Cu 3d": 7, "the rest": 20}, "states_at_the_fermi_level_per_eV_per_atom_of_its_element": {"Ti 3d": 0.76, "Ru 4d": 0.18, "Cu 3d": 0.33}}, "structure": {"cell": {"a": 3.07, "b": 4.323, "c": 8.663}, "sites": [["Ti", "1a", 0, 0, 0], ["Ti", "1c", 0, 0, 0.5], ["Ti", "2r", 0, 0.5, 0.2495], ["Ru", "1f", 0.5, 0.5, 0], ["Ru", "2s", 0.5, 0, 0.2515], ["Cu", "1h", 0.5, 0.5, 0.5]], "relaxed_in": "r²SCAN", "starting_structure": "a calculated one from the Alexandria database"}, "ground_state": {"method": "r²SCAN", "program": "our DFT code", "energy_above_hull_meV_per_atom": 43, "magnetic_order": "none"}, "notes_on_the_results": {"notes": ["Within 1.5 eV of the Fermi level the density of states, per eV and atom and averaged over about 0.1 eV, is highest (2.37) at +1.20 eV. Within 1.5 eV of the Fermi level it is lowest (0.30) at −0.75 eV."]}, "run_times": {"this_property": ["Our DFT code, r²SCAN single point with density of states (8 atoms, 384 k-points, 2,520-point k-mesh for the density of states): 36 s on 16 vCPUs (Intel Xeon)."]}}